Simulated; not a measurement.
{"formula": "Sr3AlAs3", "space_group": "Cmce", "property": "point defect", "of": {"defect": "Li on Sr's site", "site": ["Sr", "8f", 0, 0.174, 0.1512]}, "method": {"name": "DD-RSH-CAM supercell at one k-point, with the atoms held where r²SCAN+rVV10 left them after a search in PBEsol, and corrected for its size", "program": "VASP 6.6.1, with our DFT code for the band gap and the permittivities, and pydefect 0.10.1 for the correction", "known_error": "Four deep acceptors' levels were 0.4 to 1.2 eV deeper than measured."}, "notes": ["Charges from +3 to −1 were calculated, in a supercell of 56 atoms whose images lie 10.1 Å apart. There, at one mean-value k-point, away from Γ, VASP relaxed 15 defect structures with PBEsol, and then, with r²SCAN+rVV10, the best at each charge that the defect held. A relaxation stops, often at its first step in the second functional, once it is predicted to gain under 4 meV more in the first or 8 meV in the second, and that gain is counted. One that runs out of steps may have up to 50 meV left. The size correction (after Kumagai and Oba) uses a static permittivity of 14.7 to 16.5 by axis. Of two sites it is on the one that is lowest at a charge of −1, by 0.14 eV in PBEsol. Its other charges were started only there, and on another site its levels may differ.", "Only the nearest neighbours are listed, so longer bonds may be left out.", "The remaining notes are on the crystal's structure and ground state.", "The gap in r²SCAN+rVV10 is typically 20 to 30% too narrow, by our tests."], "caution": "The crystal's structure or ground state is in some doubt; see the notes after the results.", "values": {"host_band_gap_eV": 1.74, "stable_charges": [0, -1], "further_charges_may_be_stable": true, "transition_levels": [{"charges": "0/-1", "above_valence_band_eV": 0.34, "below_conduction_band_eV": 1.4}]}, "structure": {"cell": {"a": 19.129, "b": 6.564, "c": 12.688}, "sites": [["Sr", "8f", 0, 0.174, 0.1512], ["Sr", "16g", 0.1769, 0.1877, 0.8687], ["Al", "8d", 0.4153, 0, 0], ["As", "8f", 0, 0.2096, 0.3976], ["As", "16g", 0.1586, 0.2042, 0.6201]], "relaxed_in": "r²SCAN+rVV10", "starting_structure": "a measured one from the Crystallography Open Database"}, "ground_state": {"method": "r²SCAN+rVV10", "program": "our DFT code", "energy_above_hull_meV_per_atom": 0, "magnetic_order": "none"}, "notes_on_the_results": {"notes": ["VASP then ran DD-RSH-CAM on three of the defect's structures and on the perfect cell, with the atoms held. Those are the states that were stable in r²SCAN or might become so, and the hybrid hasn't tested any other charge. The valence-band top is the perfect cell's highest level, moved by r²SCAN's step from its k-point to the true top, and the gap of 1.7 eV is DD-RSH-CAM's by our DFT code. DD-RSH-CAM's share of exact exchange falls from 100% at short range to 13% at long range, which is the inverse of the crystal's electronic permittivity, and is half way between at 0.4 Å.", "As the Fermi level rises through the gap, the defect's charge goes from 0 to −1. (0/−1) lies 0.34 eV above the valence-band top and 1.40 eV below the conduction-band bottom. No positive state was found to be stable in the gap (but no starting structure put a second hole into the first one's distortion).", "Counting from the valence-band top, the study from r²SCAN+rVV10's energies, in HSE06's gap of 1.6 eV, has (0/−1) at 0.29 eV. That puts (0/−1) 1.29 eV below HSE06's conduction-band bottom. That study's energy at a charge of 0 isn't plain r²SCAN's, whose self-interaction tends to spread a carrier. The trapped hole's energy is taken from its orbital, as calculated in the same structure without that carrier.", "At a charge of −1, it has 6 As at 2.98 to 3.75 Å and 2 Al at 3.20 to 3.23 Å, where Sr had 6 As at 3.11 to 3.57 Å and 2 Al at 3.30 Å. At a charge of 0, with one unpaired electron and 56% of the atoms' spin on one As, it has 4 As at 2.76 to 3.31 Å and 1 Al at 3.11 Å, where Sr had 6 As at 3.11 to 3.57 Å and 2 Al at 3.30 Å (of which 1 Al is now 3.50 Å away and 2 As are now 3.70 to 3.87 Å away), and lies 0.5 Å off the site.", "The remaining notes are on the crystal's structure and ground state.", "Learned potentials relaxed some other structures of this formula and put them higher, and DFT didn't calculate them, so one may still be lower."]}, "run_times": {"this_property": ["Our DFT code, r²SCAN DFPT permittivity and Born charges with their ground state (28 atoms, 45 k-points, further k-points of its own for the field's response): 3.3 min on 16 vCPUs (AMD EPYC).", "Our DFT code, RPA@r²SCAN dielectric matrix at one q-point with its ground state (28 atoms, 3 k-points, 3,323 empty bands, 100 eV screening cutoff): 9.1 min on 16 vCPUs (Intel Xeon).", "Our DFT code, DD-RSH-CAM single point (28 atoms, 12 k-points): 3.2 min on 32 vCPUs (AMD EPYC).", "Our DFT code, r²SCAN single point (28 atoms, 12 k-points): 18 s on 4 vCPUs (AMD EPYC).", "Our DFT code, r²SCAN single point (28 atoms, 48 k-points): 16 s on 16 vCPUs (AMD EPYC).", "Our DFT code, r²SCAN single point with band energies (28 atoms, 12 k-points, bands at 31 k-points): 17 s on 16 vCPUs (AMD EPYC).", "Our DFT code, r²SCAN single point with band energies (28 atoms, 12 k-points, bands at 4 k-points): 22 s on 4 vCPUs (AMD EPYC).", "Our DFT code, HSE06 single point (28 atoms, 12 k-points): 2.5 min on 32 vCPUs (AMD EPYC).", "Our DFT code, r²SCAN single point with band energies (28 atoms, 45 k-points, bands at 4 k-points): 46 s on 4 vCPUs (Intel Xeon 6975P-C).", "Our DFT code, r²SCAN DFPT Γ-point phonons, permittivity and Born charges with their ground state (28 atoms, 45 k-points, further k-points of its own for the field's response): 18 min on 16 vCPUs (AMD EPYC).", "pydefect, finite-size charge corrections, 25 runs: 2 to 5 s each on 4 vCPUs, summing to 64 s.", "Its runs, timed or not, include those on the perfect crystal, and the semilocal search for the defect's structures."]}}